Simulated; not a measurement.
{"formula": "Mn(OH)Br", "space_group": "P6_3mc", "property": "effective masses", "method": {"name": "r²SCAN+U+rVV10 without spin–orbit coupling or phonons, as the bare bands' conductivity masses, averaged over each edge's carriers at 300 K", "program": "The DFT code and BoltzTraP2 26.3.1", "known_error": "We have no test on magnets, whose masses depend strongly on the functional and the U."}, "notes": ["A carrier's mass is the harmonic mean over directions.", "The distance to the next band is the least at one k-point, among the states within 0.1 eV of the edge.", "The moments are held in their order, which a real crystal may have lost at 300 K. Another order, even of nearly the same energy, can halve or double a heavy mass.", "Values are capped at 50 mₑ. A heavier mass is only rough, and the interpolation's noise can make it far too light.", "These masses can depend strongly on the U, and with the same U two codes differed by a quarter in one of our tests. Real carriers in such a crystal may hop as small polarons, which are left out.", "The remaining notes are on the crystal's structure and ground state.", "In our tests on oxides of divalent Mn or Ni, the gap in r²SCAN with a U was mostly too narrow, by up to 1.8 eV.", "r²SCAN+U+rVV10 can choose the wrong magnetic order, or give one to a crystal that really has none."], "caution": "The crystal's structure or ground state is in some doubt; see the notes after the results.", "values": {"electron_mass_mₑ": 0.36, "electron_masses_by_direction_mₑ": {"in the ab plane": 0.39, "along c": 0.33}, "electron_density_of_states_mass_mₑ": 0.36, "effective_density_of_conduction_states_at_300_K_per_cm3": 5.4e+18, "conduction_bottom_at": "Γ", "distance_to_the_next_conduction_band_of_its_spin_eV": 1.35, "hole_mass_mₑ": 2.1, "hole_masses_by_direction_mₑ": {"in the ab plane": 1.4, "along c": "over 50"}, "hole_density_of_states_mass_mₑ": 4.8, "effective_density_of_valence_states_at_300_K_per_cm3": 2.6e+20, "valence_top_at": "A", "distance_to_the_next_valence_band_of_its_spin_eV": 0.0}, "structure": {"cell": {"a": 3.596, "c": 10.462}, "sites": [["Mn", "2b", "1/3", "2/3", 0], ["O", "2a", 0, 0, 0.0676], ["H", "2a", 0, 0, 0.1604], ["Br", "2b", "1/3", "2/3", 0.326]], "relaxed_in": "r²SCAN+U+rVV10 (U = 1.7 eV on Mn)", "starting_structure": "a calculated one from the Alexandria database"}, "ground_state": {"method": "r²SCAN+U+rVV10", "program": "dft", "energy_above_hull_meV_per_atom": 36, "magnetic_order": "antiferromagnetic"}, "notes_on_the_results": {"notes": ["The valence band comes within 0.02 eV of its top at Γ too.", "Holes, whose edge lies at A: 1.37 mₑ in the ab plane and 900 along c, with a harmonic mean of 2.05. Their band comes within 0.02 eV of that edge at Γ, where the gap counts as direct. Their density-of-states mass, with all bands and valleys, is 4.79 mₑ. Two bands of one spin meet at the edge, to within 5 meV.", "The remaining notes are on the crystal's structure and ground state.", "The crystal lies 36 meV per atom above another structure of this formula, one from our own calculations in space group C2/m.", "In rougher runs, whose k-points may differ, another magnetic order lies only 1.0 meV per Mn above the one that is given, and has a gap in r²SCAN+U+rVV10 that is about 0.3 eV wider."]}, "run_times": {"this_property": ["r²SCAN+U+rVV10 single point with band energies, 6 runs (8 atoms, 576 k-points, spin-polarised): from 5 s (bands at 4 k-points) to 23 s (bands at 320 k-points) on 16 vCPUs, summing to 94 s.", "BoltzTraP2, band interpolation and Boltzmann transport (8 atoms, 6 bands, 337 irreducible k-points): 30 s on 4 vCPUs (AMD EPYC).", "Together these used 27 vCPU-minutes."]}}